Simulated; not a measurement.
{"formula": "Sc2Ir2Ga", "space_group": "Immm", "property": "orbital make-up of the electronic states", "method": {"name": "r²SCAN, with Löwdin's projections of the states", "program": "our DFT code", "known_error": "In our tests on 61 crystals, our DFT code and VASP agreed within 0.05 eV on a centre and 1 point on a share nine times in ten, but another choice of orbitals often changes a share by 10 to 60% of itself, and typically moves a centre by 0.1 eV, or by 0.3 for an early metal's d and 0.7 for a metal's p."}, "notes": ["Our DFT code projects the states on free atoms' orbitals, made orthogonal by Löwdin's method, and our own script averages over energy, so counts and shares are approximate.", "A shell's centre is the mean energy of the middle 80% of its filled states, over all its element's atoms, and its marks are the means around their 10% and 90% points. Its count includes its share of the bonds, so a formally empty shell has one too.", "Energies are from the Fermi level, and states are counted down to −12 eV, or −17 for Sc 3d, Ga 4s and Ga 4p. A shell may have gaps between its marks, so its centre is a mean and needn't be a level. Weight in a distant band can pull a mark far out, and the centre too.", "Densities of states are of both spins, and are converged to about 5%, except beside narrow peaks and in dips. Those at the Fermi level are averaged over about 0.1 eV, so beside a steep edge they take in its tail.", "The rest of the states lies in shells that aren't named, such as most elements' outer s, or in no orbital, as between the atoms. Most metals' empty p shells aren't projected on, so their neighbours' counts and shares take in part of that weight.", "The d shell of Sc is wide enough to take in part of the neighbours' states, so its weight in the filled states and at the Fermi level can be too high.", "These states are calculated without spin–orbit coupling, which would split Ir 5d."], "values": {"filled_shells": {"Sc 3d": {"electrons_per_atom": 1.7, "centre_eV": -2.64, "lower_mark_eV": -5.1, "upper_mark_eV": -0.4}, "Ir 5d": {"electrons_per_atom": 8.1, "centre_eV": -2.98, "lower_mark_eV": -4.6, "upper_mark_eV": -1.3}, "Ga 4s": {"electrons_per_atom": 1.3, "centre_eV": -7.34, "lower_mark_eV": -8.9, "upper_mark_eV": -2.3}, "Ga 4p": {"electrons_per_atom": 2.4, "centre_eV": -3.68, "lower_mark_eV": -5.9, "upper_mark_eV": -0.7}}, "states_at_the_fermi_level_per_eV_per_atom": 0.44, "mean_states_per_eV_per_atom_in_ranges_from_the_fermi_level": {"−1.5 to 0 eV": 0.53, "−0.3 to 0 eV": 0.42, "0 to 0.3 eV": 0.6, "0 to 1.5 eV": 0.72}, "shares_at_the_fermi_level_percent": {"Sc 3d": 41, "Ir 5d": 26, "Ga 4p": 16, "Ga 4s": 2, "the rest": 14}, "states_at_the_fermi_level_per_eV_per_atom_of_its_element": {"Sc 3d": 0.46, "Ir 5d": 0.29, "Ga 4s": 0.046, "Ga 4p": 0.35}}, "structure": {"cell": {"a": 4.065, "b": 5.63, "c": 7.728}, "sites": [["Sc", "4i", 0, 0, 0.3002], ["Ir", "4g", 0, 0.2651, 0], ["Ga", "2b", 0, 0.5, 0.5]], "relaxed_in": "r²SCAN", "starting_structure": "a calculated one from the Alexandria database"}, "ground_state": {"method": "r²SCAN", "program": "our DFT code", "energy_above_hull_meV_per_atom": 52, "magnetic_order": "none"}, "notes_on_the_results": {"notes": ["Within 1.5 eV of the Fermi level the density of states, per eV and atom and averaged over about 0.1 eV, is highest (0.81) at +0.95 eV. Within 1.5 eV of the Fermi level it is lowest (0.40) at −0.10 eV."]}, "run_times": {"this_property": ["Our DFT code, r²SCAN single point with density of states (5 atoms, 11×11×11 k-mesh, 20×20×20 k-mesh for the density of states): 24 s on 16 vCPUs (AMD EPYC)."]}}